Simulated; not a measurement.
{"title": "The residual resistivity of Al2Lu (C15) with vacancies on sites of Lu, 5.9 for each 100 of all its sites, which is 18% of its Lu sites", "composition, at.%": {"Lu": 29.2, "Al": 70.8}, "the perfect crystal": "Al2Lu (C15), Fd-3m (227)", "series": ["The residual resistivity of Al2Lu (C15) with vacancies on sites of Lu", "The residual resistivity of Al2Lu (C15) with defects, about 6 for each 100 of all the crystal's sites", "The residual resistivity of aluminides with vacancies on sites of the other element, about 6 for each 100 of all the crystal's sites"], "method": "The Kubo–Greenwood formula, summed by our own script on the levels and velocities of plane-wave PAW DFT in VASP 6.6.1, in r²SCAN, PBEsol and LDA, all on structures that PBEsol relaxed at 400 eV on 2×2×2 k-points. Each method has one self-consistent run on each cell, on 8 other inequivalent k-points, at 400 eV, with a Gaussian smearing of 0.1 eV and the PBE PAW datasets Al and Lu_3. The runs have no spin, and no moments were tried. A periodic cell conducts perfectly by itself, so each one's conductivity, as a mean over directions, was summed with an added scattering rate η of 0.1 to 0.5 eV (a Lorentzian's half width), and fitted to 1/(ρ + aη) + cη. The result is the cells' mean ρ, and the extrapolation is our own. The atoms are at rest, so it leaves out phonons, as well as grain boundaries, surfaces, spin–orbit coupling and localisation beyond the cell.", "structures found by": "Three supercells of different shapes each had 68 Lu and 136 Al sites. In each, 12 random Lu atoms were taken out. Each cell was shaken and relaxed on the learned potential PET-MAD, and PBEsol then relaxed its atoms and its cell. The disorder is frozen in, and wasn't annealed. We didn't calculate whether the crystal would hold so much, or would hold it in this form, so a real film may instead have other defects, clusters or a second phase.", "our tests": "We compared about 680 of our results with about 3 defects for each 100 sites, in PBEsol, with the dilute limit by another method and program, which they needn't match exactly. In hosts with ample carriers, about 530 defects with no spin gave a median of 0.99 times that limit, with four fifths between 0.78 and 1.22 times, and all between 0.3 and 2.5. Another 70 weak scatterers, whose limit is under 5 µΩ·cm, gave 0.8 to 2.3 times, and 34 that were run with spin 0.2 to 1.9. In semimetals and other hosts with few carriers, 46 gave 0.1 to 3.3 times. That leaves out the cases that we call unresolved and ten whose guests lay in another place, and no larger amount was compared. The functionals share these errors, so their spread is no bound on them.", "lab check": "This method narrowly passed its lab check on crystals. r²SCAN (or PBEsol, for three with moments) was off by a factor of 1.32 on average, where our limit for passing is 1.35, against the measured residual resistivities of 21 crystals with 2 to 26% of vacancies or solutes. It gave 0.6 to 1.3 times the measured value, but 3.5 times for one nitride whose perfect crystal is unstable. It put in the right order all ten pairs that differ only in amount, and whose measured values differ by over 20%. None had interstitials or exchanged atoms, and none was of NiAl, TiN, Ru, Mo, Rh or Ir.", "results": {"r²SCAN": {"the residual resistivity, in µΩ·cm": 88.1, "the same from each cell alone, µΩ·cm": [79.9, 94.8, 89.7], "the same from η of 0.2 to 0.6 eV, µΩ·cm": 92.1, "the same for the perfect crystal, which should give zero, µΩ·cm": 5.0, "states at the Fermi level, per eV and atom": 0.45, "the perfect crystal's states there": 0.58}, "PBEsol": {"the residual resistivity, in µΩ·cm": 88.7, "the same from each cell alone, µΩ·cm": [81.6, 93.9, 90.7], "the same from η of 0.2 to 0.6 eV, µΩ·cm": 92.7, "the same for the perfect crystal, which should give zero, µΩ·cm": 5.8, "states at the Fermi level, per eV and atom": 0.5, "the perfect crystal's states there": 0.66}, "LDA": {"the residual resistivity, in µΩ·cm": 90.2, "the same from each cell alone, µΩ·cm": [83.5, 95.0, 92.1], "the same from η of 0.2 to 0.6 eV, µΩ·cm": 94.3, "the same for the perfect crystal, which should give zero, µΩ·cm": 6.1, "states at the Fermi level, per eV and atom": 0.51, "the perfect crystal's states there": 0.68}}, "the methods' range, as % of their mean": 2, "the resistivity over the number of defects for each 100 of all the sites, µΩ·cm": {"r²SCAN": 15, "PBEsol": 15, "LDA": 15}, "each element's rough share of the states at the Fermi level within the atoms' spheres, in r²SCAN, %": {"Lu": 77, "Al": 23}, "the relaxed cells, in PBEsol": {"density, g/cm³": 5.85, "the perfect crystal's density, g/cm³": 6.68, "swelling over the perfect crystal with as many sites, % by volume (unsure by 0.5 points or more)": -1.1, "the largest principal strain of any cell against the perfect crystal, at equal volumes, % (unsure by up to 2 points)": 0.3, "rms move of the atoms from their sites, Å": 0.06, "shortest and typical distance from an atom of the first element to the nearest of the second, Å": {"Lu–Lu": [3.3, 3.34], "Lu–Al": [3.08, 3.12], "Al–Al": [2.65, 2.68]}}, "the first cell": {"vectors, Å": [[3.824, -11.489, 7.66], [-11.503, -7.671, -3.831], [7.66, -7.658, -15.324]], "atoms, Å": [["Al", 4.84, -10.53, -10.55], ["Al", 2.89, -10.52, -12.45], ["Al", 2.9, -12.45, -10.55], ["Al", 4.83, -12.45, -12.43], ["Al", -2.92, -14.36, -14.36], ["Al", -4.87, -14.38, -16.27], ["Al", 6.67, -8.59, -10.55], ["Al", -2.92, -16.26, -16.31], ["Al", 4.79, -14.33, -6.75], ["Al", 2.86, -14.35, -8.63], ["Al", 2.81, -16.27, -6.76], ["Al", 4.77, -16.28, -8.63], ["Al", -2.88, -18.19, -10.56], ["Al", 6.72, -10.53, -8.63], ["Al", 6.72, -12.45, -6.74], ["Al", -2.93, -20.14, -12.46], ["Al", 1.01, -14.36, -10.58], ["Al", -0.93, -14.35, -12.45], ["Al", -0.95, -16.27, -10.56], ["Al", 0.99, -16.23, -12.49], ["Al", 4.75, -18.14, -2.88], ["Al", 2.83, -18.19, -4.84], ["Al", -0.98, -8.6, -10.56], ["Al", 0.92, -8.58, -12.46], ["Al", -2.89, -22.01, -6.73], ["Al", 6.74, -14.32, -4.82], ["Al", 6.72, -16.28, -2.86], ["Al", 8.6, -16.26, -4.79], ["Al", 0.92, -18.19, -6.73], ["Al", -1.01, -18.18, -8.61], ["Al", -0.98, -20.1, -6.72], ["Al", 0.96, -20.14, -8.59], ["Al", 0.95, -10.54, -6.68], ["Al", -0.96, -10.52, -8.6], ["Al", -0.94, -12.44, -6.67], ["Al", 0.99, -12.44, -8.57], ["Al", 4.83, -6.67, -6.75], ["Al", 2.9, -6.67, -8.59], ["Al", 2.87, -8.59, -6.71], ["Al", 4.83, -8.58, -8.6], ["Al", -2.87, -10.51, -10.57], ["Al", -0.97, -22.01, -4.83], ["Al", -4.8, -12.44, -10.58], ["Al", -2.89, -12.45, -12.47], ["Al", 0.92, -14.35, -2.88], ["Al", -0.97, -14.36, -4.8], ["Al", -1.0, -16.27, -2.9], ["Al", 0.9, -16.27, -4.86], ["Al", 4.77, -10.57, -2.86], ["Al", 2.84, -10.56, -4.79], ["Al", 2.85, -12.44, -2.87], ["Al", 4.78, -12.43, -4.81], ["Al", -2.92, -14.38, -6.67], ["Al", -4.81, -14.39, -8.63], ["Al", -4.8, -16.3, -6.66], ["Al", -2.91, -16.29, -8.6], ["Al", 4.79, -14.36, 0.97], ["Al", 2.86, -14.35, -0.93], ["Al", 2.9, -16.29, 0.98], ["Al", 4.83, -16.29, -0.89], ["Al", -2.9, -18.2, -2.88], ["Al", -4.82, -18.22, -4.79], ["Al", -4.81, -20.12, -2.88], ["Al", -2.9, -20.1, -4.81], ["Al", 0.9, -6.66, -2.85], ["Al", -0.95, -6.71, -4.79], ["Al", -0.96, -8.61, -2.88], ["Al", 0.93, -8.62, -4.82], ["Al", -6.71, -10.56, -6.7], ["Al", -8.63, -10.54, -8.61], ["Al", 2.84, -4.74, -2.84], ["Al", -6.69, -12.44, -8.64], ["Al", -2.88, -6.74, -6.68], ["Al", -1.01, -18.23, -0.94], ["Al", -4.79, -8.66, -6.7], ["Al", -2.89, -8.65, -8.61], ["Al", 0.94, -10.55, 0.94], ["Al", -0.96, -10.54, -0.96], ["Al", -0.97, -12.48, 0.96], ["Al", 0.95, -12.45, -0.97], ["Al", -6.7, -14.36, -2.91], ["Al", 2.85, -6.68, -0.93], ["Al", 2.85, -8.64, 0.92], ["Al", -6.72, -16.31, -4.77], ["Al", -2.88, -10.54, -2.89], ["Al", -4.8, -10.57, -4.81], ["Al", -4.79, -12.46, -2.9], ["Al", -2.89, -12.45, -4.81], ["Al", 0.94, -14.36, 4.76], ["Al", -0.98, -14.39, 2.87], ["Al", -4.83, -4.82, -2.9], ["Al", -2.88, -4.8, -4.79], ["Al", -6.69, -18.22, 0.97], ["Al", 2.84, -10.57, 2.86], ["Al", 2.85, -12.46, 4.76], ["Al", 4.79, -12.44, 2.88], ["Al", -2.9, -14.38, 0.98], ["Al", -4.78, -14.35, -0.95], ["Al", -4.77, -16.29, 1.0], ["Al", -2.89, -16.28, -0.95], ["Al", -2.85, -6.73, 0.98], ["Al", -4.84, -6.75, -0.96], ["Al", 2.86, -16.27, -14.38], ["Al", -2.88, -8.62, -0.96], ["Al", 0.97, -2.89, 1.0], ["Al", -0.97, -2.88, -0.96], ["Al", -0.91, -4.8, 1.01], ["Al", 0.94, -4.77, -0.93], ["Al", -6.71, -6.75, -2.88], ["Al", -4.76, -18.22, 2.85], ["Al", -8.6, -8.67, -2.86], ["Al", -6.71, -8.65, -4.79], ["Al", 4.78, -18.22, -10.53], ["Al", 2.87, -18.21, -12.48], ["Al", 2.9, -20.16, -10.52], ["Al", -2.9, -12.5, 2.89], ["Al", 8.59, -14.36, -10.51], ["Al", 6.73, -14.37, -12.43], ["Al", 6.71, -16.3, -10.52], ["Al", 0.94, -8.66, 2.87], ["Al", 0.98, -18.2, -14.4], ["Al", -8.61, -10.56, -0.96], ["Al", -0.98, -20.1, -14.34], ["Al", -6.68, -12.44, -0.96], ["Al", 8.57, -18.17, -6.68], ["Al", 6.7, -18.19, -8.61], ["Al", 6.67, -20.05, -6.66], ["Al", 8.61, -20.08, -8.65], ["Al", 0.95, -22.04, -10.55], ["Al", -1.0, -22.03, -12.45], ["Al", -1.02, -23.91, -10.55], ["Al", -6.71, -16.3, 2.9], ["Al", 0.94, -10.51, -14.31], ["Al", 2.9, -22.0, -8.58], ["Al", -0.94, -12.44, -14.3], ["Al", 0.94, -12.47, -16.26], ["Lu", -0.12, -15.32, -15.33], ["Lu", 1.97, -13.33, -13.46], ["Lu", 5.74, -9.55, -13.5], ["Lu", 1.81, -17.32, -9.68], ["Lu", 3.84, -15.34, -11.51], ["Lu", 5.73, -13.37, -9.57], ["Lu", 7.73, -11.44, -11.46], ["Lu", 0.05, -23.04, -7.76], ["Lu", 1.91, -21.08, -5.72], ["Lu", 3.81, -19.13, -7.67], ["Lu", 5.64, -17.13, -5.65], ["Lu", 7.66, -15.32, -7.67], ["Lu", -1.86, -20.98, -9.65], ["Lu", -3.77, -15.36, -11.44], ["Lu", 0.03, -11.48, -11.37], ["Lu", 3.75, -7.72, -11.44], ["Lu", -5.73, -13.42, -13.41], ["Lu", -3.93, -19.12, -7.73], ["Lu", -1.95, -17.23, -5.76], ["Lu", -0.08, -15.25, -7.75], ["Lu", 1.97, -13.46, -5.72], ["Lu", 3.84, -11.36, -7.65], ["Lu", 0.03, -19.07, -3.77], ["Lu", 5.66, -13.48, -2.0], ["Lu", -3.78, -11.58, -7.73], ["Lu", -1.91, -9.58, -5.79], ["Lu", 0.0, -7.64, -7.77], ["Lu", 2.0, -5.83, -5.66], ["Lu", -3.85, -22.96, -3.84], ["Lu", -5.72, -9.58, -9.59], ["Lu", -3.88, -15.33, -3.81], ["Lu", -1.92, -13.41, -1.91], ["Lu", 0.0, -11.49, -3.82], ["Lu", 1.98, -9.48, -2.01], ["Lu", -5.83, -13.49, -5.84], ["Lu", -3.87, -19.17, 0.01], ["Lu", -1.92, -17.26, 1.9], ["Lu", 0.07, -15.43, -0.09], ["Lu", 1.89, -13.43, 1.89], ["Lu", 3.82, -11.48, 0.01], ["Lu", -5.84, -17.16, -1.83], ["Lu", -7.68, -11.53, -3.83], ["Lu", -5.75, -9.59, -1.93], ["Lu", -3.83, -7.68, -3.82], ["Lu", -2.02, -5.67, -1.82], ["Lu", -0.01, -3.83, -3.8], ["Lu", -9.65, -9.52, -5.65], ["Lu", -5.87, -13.41, 1.93], ["Lu", -3.84, -11.53, 0.01], ["Lu", -1.91, -9.6, 1.91], ["Lu", 0.0, -7.66, 0.0], ["Lu", 2.0, -5.83, 2.01], ["Lu", -3.91, -15.4, 3.91], ["Lu", 5.79, -21.17, -9.48], ["Lu", 0.0, -11.51, 3.85], ["Lu", 9.69, -17.23, -9.59]]}, "run_times": ["relaxations with the learned potential PET-MAD, and not DFT, 4 runs (192 to 204 atoms): 35 to 73 s each on 4 vCPUs (AMD EPYC).", "PBEsol relaxation, in VASP, 4 runs (192 to 204 atoms): 754 to 2,560 s each on 32 vCPUs (AMD EPYC, Intel Xeon).", "r²SCAN single point with optical matrix elements, in VASP, 6 runs (192 to 204 atoms): 1,765 to 3,757 s each on 32 vCPUs (AMD EPYC, Intel Xeon).", "PBEsol single point with optical matrix elements, in VASP, 6 runs (192 to 204 atoms): 1,160 to 2,121 s each on 32 vCPUs (AMD EPYC, Intel Xeon).", "LDA single point with optical matrix elements, in VASP, 6 runs (192 to 204 atoms): 1,062 to 2,131 s each on 32 vCPUs (AMD EPYC, Intel Xeon)."]}